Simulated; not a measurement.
{"formula": "FePa2S6", "space_group": "P2_1/c", "property": "magnetic ordering temperature, exchange couplings and magnons", "method": {"name": "r²SCAN fit to collinear orders' energies, with a classical Monte Carlo", "program": "The DFT code and UppASD 6.0.2", "known_error": "On insulators in our tests, it came within a quarter of the measured ordering temperature for 8 of 17, and was mostly too high."}, "notes": ["The couplings are from the energies of collinear orders, with the relaxed crystal held. 17 runs were made, in cells of up to 36 atoms. The k-meshes have 30 to 60 points.", "The magnons are from linear spin-wave theory without anisotropy.", "The Curie–Weiss temperature is much rougher than an ordering temperature, and can have the wrong sign where couplings compete.", "A coupling's neighbours are the number of such pairs that an atom of its first site has, on average.", "With the same couplings, quantum spins S would have mean-field and Curie–Weiss temperatures (S + 1)/S times as large as these classical ones.", "For Cr, Mn, Fe and Ni, r²SCAN's couplings are about 1.2 to 2.2 times too strong (judging by Alaei et al., arXiv:2504.15764). Classical spins order too low, which partly hides that in the temperature.", "The values leave out spin–orbit coupling.", "The remaining notes are on the crystal's structure and ground state.", "Few compounds of Pa have been made, so a missing competing phase is likelier than usual.", "r²SCAN can choose the wrong magnetic order, or give one to a crystal that really has none."], "caution": "Some of these results are doubtful; see the notes after them.", "values": {"neel_temperature_K": 20, "mean_field_temperature_K": 34, "curie_weiss_temperature_K": -75, "model_keeps_the_order": true, "magnon_bandwidth_meV": 7.1, "fastest_magnon_speed_km_per_s": 4.7, "slowest_magnon_speed_km_per_s": 1.1, "mean_spins_with_what_they_induce_μB": {"Fe": 4.0}, "chief_couplings": [{"pair": "Fe–Fe", "distance_Å": 6.15, "neighbours": 2, "spins": "parallel", "J_meV": -1.2}, {"pair": "Fe–Fe", "distance_Å": 6.32, "neighbours": 4, "spins": "opposed", "J_meV": -2.22}, {"pair": "Fe–Fe", "distance_Å": 6.32, "neighbours": 4, "spins": "opposed", "J_meV": -1.31}, {"pair": "Fe–Fe", "distance_Å": 6.93, "neighbours": 2, "spins": "parallel", "J_meV": -1.21}, {"pair": "Fe–Fe", "distance_Å": 9.26, "neighbours": 2, "spins": "parallel", "J_meV": -0.25}]}, "structure": {"cell": {"a": 6.149, "b": 6.929, "c": 10.55, "beta": 125.49}, "sites": [["Fe", "2a", 0, 0, 0], ["Pa", "4e", 0.1964, 0.1318, 0.7425], ["S", "4e", 0.0976, 0.1801, 0.4391], ["S", "4e", 0.273, 0.6672, 0.4361], ["S", "4e", 0.4023, 0.0359, 0.2559]], "relaxed_in": "r²SCAN", "starting_structure": "a guess, made by putting other elements into another crystal's structure, and relaxing or resizing it with learned potentials"}, "ground_state": {"method": "r²SCAN", "program": "dft", "energy_above_hull_meV_per_atom": 0, "magnetic_order": "antiferromagnetic"}, "notes_on_the_results": {"notes": ["They are fitted to E = −Σ J e·e over pairs of unit vectors, so a positive J favours parallel spins. There are 6 couplings, out to 9.3 Å, which take in those of longer bonds. Of the couplings, 1 is too small to tell from none, and taken as none. The fit has no separate term for one bond within that reach, at 9.26 Å, so its coupling is either missing or taken in by others. The fit misses the energies by 0.23 meV per spin, where those energies span 14 meV per spin. So large a misfit could hide weak couplings that matter, so the results are rough.", "All of one atom's couplings add up to: Fe +8.82 meV. In such a sum each counts as positive where it favours this order. In the model, parallel spins lie 14 meV per spin above this order, with the structure held.", "In the model this order is stable against every small turn, so no spiral, canting or other order lies lower.", "Couplings that oppose this order cancel 38% of those that favour it. The Monte Carlo's figure is sensitive to errors in that share.", "The remaining notes are on the crystal's structure and ground state.", "Without a U, the gap in r²SCAN of a compound with moments on an open d shell can be several times too narrow."]}, "run_times": {"this_property": ["r²SCAN single point, 17 runs (spin-polarised): from 12 s (36 atoms, 30 k-points) to 1.8 min (36 atoms, 36 k-points) on 16 vCPUs, summing to 8.7 min.", "UppASD, classical Heisenberg Monte Carlo temperature scan with the model's ground state and spin waves (2 spins and 14 couplings per cell, supercells of some thousands of spins): 13 s on 16 vCPUs (Intel Xeon).", "Together these used 2.4 vCPU-hours."]}}